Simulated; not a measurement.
{"formula": "NiP2O6", "space_group": "C2/c", "property": "refractive index and optical absorption", "method": {"name": "r²SCAN+U by independent particles, moved to HSE06's gap, without excitons, local fields, phonons or spin–orbit coupling", "program": "dft", "known_error": "We have no test on magnets, and in our tests on 54 other crystals with direct gaps over 1.2 eV, it missed the refractive index measured below the gap by 3% on average."}, "notes": ["In a magnet one shift for all transitions is crude, and those within an ion's own shell, which colour many such crystals, are missing.", "The onsets share the error of HSE06's gap. In our tests on 44 magnetic insulators of 3d metals, HSE06 missed the measured gap, mostly an edge of absorption, by 0.7 eV on average, and was usually too wide.", "The remaining notes are on the crystal's structure and ground state.", "A crystal with this formula and space group has been made, but this one began from another, predicted structure, and needn't have the same arrangement of atoms.", "In our tests on oxides of divalent Mn or Ni, the gap in r²SCAN with a U was mostly too narrow, by up to 1.8 eV.", "r²SCAN+U can choose the wrong magnetic order, or give one to a crystal that really has none."], "values": {"refractive_index_at_long_wavelengths": 1.67, "electronic_permittivity": 2.79, "refractive_index_at_589_nm": 1.68, "refractive_index_at_589_nm_by_polarisation": {"at 6° from c": 1.66, "along b": 1.69, "nearly perpendicular to the bc plane": 1.7}, "birefringence_at_long_wavelengths": 0.04, "birefringence_at_589_nm": 0.043, "abbe_number": 71, "onset_of_direct_absorption_at_1_per_μm_eV": 6.06, "onset_above_band_gap_eV": 0.09, "onset_of_direct_absorption_at_10_per_μm_eV": 6.66, "direct_absorption_at_589_nm_per_μm": 0, "efficiency_of_an_ideal_solar_cell_0.5_μm_thick_by_direct_absorption_percent": 0.0}, "structure": {"cell": {"a": 9.63, "b": 8.739, "c": 4.994, "beta": 108.16}, "sites": [["Ni", "4e", 0, 0.1038, 0.25], ["P", "8f", 0.2114, 0.4086, 0.239], ["O", "8f", 0.1246, 0.0752, 0.6619], ["O", "8f", 0.1476, 0.2533, 0.1919], ["O", "8f", 0.1466, 0.495, 0.4566]], "relaxed_in": "r²SCAN+U (U = 2.4 eV on Ni)", "starting_structure": "a calculated one from the Alexandria database"}, "ground_state": {"method": "r²SCAN+U", "program": "dft", "energy_above_hull_meV_per_atom": 0, "magnetic_order": "antiferromagnetic"}, "notes_on_the_results": {"notes": ["Every transition is moved up by 1.19 eV, which makes the least direct gap 5.97 eV, as in HSE06. That is also its band gap.", "The transition across r²SCAN+U's least direct gap is forbidden or nearly so: its Kane energy 2|p|²/m is under 0.01 eV. The first transition at that point whose mean Kane energy is 1 eV or more lies 2.67 eV higher.", "The polarisations' onsets lie close together: their spread, from where one reaches 1 per μm to where all do, is 0.06 eV.", "Up to 13 eV, the mean ε₂, smoothed, has peaks of 0.70 at 8.6 eV and 3.8 at 11.7 eV."]}, "run_times": {"this_property": ["HSE06 single point with band energies (36 atoms, 16 k-points, bands at 4 k-points, spin-polarised): 63 s on 16 vCPUs (AMD EPYC).", "r²SCAN+U single point with independent-particle optics, 2 runs (36 atoms, 112 k-points, spin-polarised): 65 s (1 k-point for the optics, 82 empty bands) and 37 min (113 empty bands) on 16 vCPUs (AMD EPYC).", "Together these used 11 vCPU-hours."]}}